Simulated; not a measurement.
{"formula": "Ga2SnTe", "space_group": "I-42d", "property": "large polarons", "method": {"name": "r²SCAN+rVV10, by Fröhlich's model and Feynman's solution of it, from the band masses, the Born charges and the vibrations at Γ, with the response to a field in r²SCAN", "program": "dft", "known_error": "In our tests on six simple semiconductors and halides, the electrons' coupling lay within 20% of the value that follows from measurements in five (listed by Devreese, arXiv:cond-mat/0004497) and was half of it in CuCl (whose measured phonon we took from memory), and holes, edges of d or f bands and compounds of Pb, Bi or Po weren't tested."}, "notes": ["Spin–orbit coupling is left out. Where an edge is made of the levels of Sn or Te, other than s levels, it can change that carrier's mass severalfold, and the other values change with the mass.", "Masses are in electron masses, at the polar phonons' energy from each band edge, and α is the Fröhlich coupling. The model leaves out short-range forces, which can trap a carrier whatever its α.", "The remaining notes are on the crystal's structure and ground state.", "The ground state's two gaps alone don't show whether spin–orbit coupling has inverted the bands.", "With spin–orbit coupling a gap in r²SCAN+rVV10 is usually too narrow, unless the bands are inverted, so it needn't be nearer the real one than the gap without."], "caution": "Some of these results are doubtful; see the notes after them.", "values": {"electron_frohlich_coupling": 0.036, "electron_polaron_binding_meV": 0.72, "electron_polaron_mass_m_e": 0.029, "hole_frohlich_coupling": 0.104, "hole_polaron_binding_meV": 2.1, "hole_polaron_mass_m_e": 0.26, "mean_longitudinal_polar_phonon_meV": 20}, "structure": {"cell": {"a": 6.16, "c": 12.425}, "sites": [["Ga", "8d", 0.2319, 0.25, 0.125], ["Sn", "4a", 0, 0, 0], ["Te", "4b", 0, 0, 0.5]], "relaxed_in": "r²SCAN+rVV10", "starting_structure": "a calculated one from the Alexandria database"}, "ground_state": {"method": "r²SCAN+rVV10", "program": "dft", "energy_above_hull_meV_per_atom": 41, "magnetic_order": "none"}, "notes_on_the_results": {"notes": ["ε∞ is 16.24 and ε₀ is 18.7, and 1/ε∞ − 1/ε₀, as a mean over directions, is 0.00812. The longitudinal polar modes that screen most lie between 15 and 25 meV.", "Electrons, at Γ: the conductivity mass is 0.029, and α uses ⟨√m⟩² = 0.028. Summed over the polar modes, α is 0.04, and with a mean phonon of 20 meV the length √(ħ/2mω) is 82.2 Å. The polaron is bound by 0.72 meV, and its mass is 0.029.", "Holes, at Γ: the conductivity mass is 0.25, and α uses ⟨√m⟩² = 0.24. Summed over the polar modes, α is 0.10, and with a mean phonon of 20 meV the length √(ħ/2mω) is 27.6 Å. The polaron is bound by 2.1 meV, and its mass is 0.26. With the band's anisotropy, the coupling adds to the polaron's mass, to first order, as α = 0.11 would in a round band. By direction and band, the masses run from about 0.028 to 0.59 or more, so one mass stands for them only roughly.", "Each band within 0.12 eV of an edge is calculated out to 0.4 Å⁻¹ from it, and interpolated smoothly between the calculated directions. The conductivity mass is from the carriers' mean squared speed in those bands, by Boltzmann's weights. Their kT is set to two fifths of the phonons' energy, so that a parabolic band's current would be carried at that energy.", "For the coupling and the range of masses, a band is taken as a parabola in each direction, which understates α and the polaron's mass where it flattens further out. Where it doesn't reach the phonons' energy, the parabola is fitted where it comes nearest to that, and is rough. In the coupling, a split-off band counts by its Boltzmann factor at 300 K, or is left out if it's over 0.04 eV away and flat in some direction. A polaron's mass is the conductivity mass times the factor that Feynman's whole solution gives for the ellipsoid that best fits its band.", "With so narrow a calculated gap, ε∞ and a light band's mass can be far off, and the polarons' values with them.", "Spin–orbit coupling may invert the bands, and these values, which leave it out, could then be far off.", "The remaining notes are on the crystal's structure and ground state.", "In r²SCAN+rVV10, a gap as narrow as this crystal's is often half the real one, or less."]}, "run_times": {"this_property": ["r²SCAN+rVV10 finite-difference Γ-point phonons with their ground state (8 atoms, 144 k-points): 2.1 min on 4 vCPUs (Intel Xeon 6975P-C).", "r²SCAN DFPT permittivity and Born charges with their ground state (8 atoms, 144 k-points, further k-points of its own for the field's response): 2.6 min on 4 vCPUs (AMD EPYC 9R45).", "r²SCAN+rVV10 single point with band energies, 3 runs (8 atoms, 5×5×5 k-mesh): from 13 s (bands at 5 k-points) to 82 s (bands at 169 k-points) on 4 vCPUs, summing to 2.0 min.", "Together these used 27 vCPU-minutes."]}}